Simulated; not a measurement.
{"formula": "Ba2AgAs", "space_group": "Fm-3m", "property": "orbital make-up of the electronic states", "method": {"name": "r²SCAN+rVV10, with Löwdin's projections of the states", "program": "our DFT code", "known_error": "In our tests on 61 crystals, our DFT code and VASP agreed within 0.05 eV on a centre and 1 point on a share nine times in ten, but another choice of orbitals often changes a share by 10 to 60% of itself, and typically moves a centre by 0.1 eV, or by 0.3 for an early metal's d and 0.7 for a metal's p."}, "notes": ["Our DFT code projects the states on free atoms' orbitals, made orthogonal by Löwdin's method, and our own script averages over energy, so counts and shares are approximate.", "A shell's centre is the mean energy of the middle 80% of its filled states, over all its element's atoms, and its marks are the means around their 10% and 90% points. Its count includes its share of the bonds, so a formally empty shell has one too.", "Energies are from the valence-band top, and states are counted down to −12 eV, or −17 for Ba 5p, As 4s and As 4p. A shell may have gaps between its marks, so its centre is a mean and needn't be a level. Weight in a distant band can pull a mark far out, and the centre too.", "The shares of the highest filled and the lowest empty state are means over any states that are degenerate with them. Those within 0.3 eV can differ, since a flatter band nearby can outweigh that state.", "The rest of the states lies in shells that aren't named, such as most elements' outer s, or in no orbital, as between the atoms. Most metals' empty p shells aren't projected on, so their neighbours' counts and shares take in part of that weight.", "The empty d shell of Ba is projected on for the shares, and not for the counts.", "The d shell of Ba is wide enough to take in part of the neighbours' states, so its weight in the filled states can be too high.", "These states are calculated without spin–orbit coupling, which would split Ba 5p."], "caution": "The crystal's structure or ground state is in some doubt; see the notes after the results.", "values": {"filled_shells": {"Ba 5p": {"electrons_per_atom": 6.0, "centre_eV": -13.89, "lower_mark_eV": -14.3, "upper_mark_eV": -13.5}, "Ag 4d": {"electrons_per_atom": 9.9, "centre_eV": -4.68, "lower_mark_eV": -4.7, "upper_mark_eV": -4.6}, "As 4s": {"electrons_per_atom": 1.8, "centre_eV": -9.55, "lower_mark_eV": -10.1, "upper_mark_eV": -9.3}, "As 4p": {"electrons_per_atom": 4.8, "centre_eV": -1.54, "lower_mark_eV": -2.8, "upper_mark_eV": -0.8}}, "shares_within_0.3_eV_of_the_valence_band_top_percent": {"As 4p": 49, "Ba 5d": 22, "As 4s": 1, "Ag 4d": 1, "the rest": 27}, "shares_within_0.3_eV_of_the_conduction_band_bottom_percent": {"Ba 5d": 69, "As 4s": 8, "As 4p": 5, "Ag 4d": 1, "the rest": 17}, "shares_of_the_highest_filled_state_percent": {"As 4p": 56, "Ba 5d": 18, "As 4s": 1, "the rest": 25}, "shares_of_the_lowest_empty_state_percent": {"Ba 5d": 72, "As 4s": 10, "the rest": 17}}, "structure": {"cell": {"a": 7.969}, "sites": [["Ba", "8c", 0.25, 0.25, 0.25], ["Ag", "4a", 0, 0, 0], ["As", "4b", 0.5, 0.5, 0.5]], "relaxed_in": "r²SCAN+rVV10", "starting_structure": "a calculated one from the Alexandria database"}, "ground_state": {"method": "r²SCAN+rVV10", "program": "our DFT code", "energy_above_hull_meV_per_atom": 79, "magnetic_order": "none"}, "notes_on_the_results": {"notes": ["The highest energy at which Ba 5p holds most of the states is −13.43 eV, and the next band begins 3.50 eV above that.", "The remaining notes are on the crystal's structure and ground state.", "In r²SCAN+rVV10, a gap as narrow as this crystal's is often half the real one, or less."]}, "run_times": {"this_property": ["Our DFT code, r²SCAN+rVV10 single point with density of states, 2 runs (4 atoms, 7×7×7 k-mesh, 12×12×12 k-mesh for the density of states): 13 to 14 s each on 4 vCPUs (AMD EPYC).", "Of these, the runs added for the analysis of the shells (methods run: r²SCAN+rVV10) used 52 vCPU-seconds.", "Of these, the runs added for the analysis of the band edges (methods run: r²SCAN+rVV10) used 56 vCPU-seconds.", "A calculation may also rest on runs that weren't added for it."]}}